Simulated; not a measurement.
{"formula": "NaTc12Br25", "space_group": "P-1", "property": "orbital make-up of the electronic states", "method": {"name": "r²SCAN+rVV10, with Löwdin's projections of the states", "program": "our DFT code", "known_error": "In our tests on 61 crystals, our DFT code and VASP agreed within 0.05 eV on a centre and 1 point on a share nine times in ten, but another choice of orbitals often changes a share by 10 to 60% of itself, and typically moves a centre by 0.1 eV, or by 0.3 for an early metal's d and 0.7 for a metal's p."}, "notes": ["Our DFT code projects the states on free atoms' orbitals, made orthogonal by Löwdin's method, and our own script averages over energy, so counts and shares are approximate.", "A shell's centre is the mean energy of the middle 80% of its filled states, over all its element's atoms, and its marks are the means around their 10% and 90% points. Its count includes its share of the bonds, so a formally empty shell has one too.", "Energies are from the valence-band top, and states are counted down to −12 eV, or −17 for Br 4p. A shell may have gaps between its marks, so its centre is a mean and needn't be a level. Weight in a distant band can pull a mark far out, and the centre too.", "The shares of the highest filled and the lowest empty state are means over any states that are degenerate with them. Those within 0.3 eV can differ, since a flatter band nearby can outweigh that state.", "The rest of the states lies in shells that aren't named, such as most elements' outer s, or in no orbital, as between the atoms. Most metals' empty p shells aren't projected on, so their neighbours' counts and shares take in part of that weight.", "These states are calculated without spin–orbit coupling, which would split Br 4p.", "The remaining notes are on the crystal's structure and ground state.", "The gap of a halide in r²SCAN+rVV10 is typically 25 to 35% too narrow, by our tests."], "structure": {"cell": {"a": 9.514, "b": 10.536, "c": 11.236, "alpha": 83.9, "beta": 74.32, "gamma": 87}, "sites": [["Na", "1a", 0, 0, 0], ["Tc", "2i", 0.2513, 0.1178, 0.2799], ["Tc", "2i", 0.2654, 0.2984, 0.428], ["Tc", "2i", 0.3257, 0.2524, 0.1206], ["Tc", "2i", 0.3426, 0.4312, 0.266], ["Tc", "2i", 0.4304, 0.7268, 0.8091], ["Tc", "2i", 0.4925, 0.1412, 0.3532], ["Br", "1e", 0.5, 0.5, 0], ["Br", "2i", 0.0311, 0.2179, 0.412], ["Br", "2i", 0.0927, 0.957, 0.2332], ["Br", "2i", 0.1281, 0.4154, 0.6036], ["Br", "2i", 0.1391, 0.4287, 0.1645], ["Br", "2i", 0.1578, 0.7444, 0.8848], ["Br", "2i", 0.23, 0.2066, 0.9405], ["Br", "2i", 0.2685, 0.6525, 0.3149], ["Br", "2i", 0.2901, 0.9744, 0.5916], ["Br", "2i", 0.4056, 0.5261, 0.7206], ["Br", "2i", 0.435, 0.8447, 0.9862], ["Br", "2i", 0.4463, 0.9505, 0.26], ["Br", "2i", 0.4714, 0.2788, 0.524]], "relaxed_in": "r²SCAN+rVV10", "starting_structure": "a measured one from the Crystallography Open Database"}, "values": {"filled_shells": {"Tc 4d": {"electrons_per_atom": 5.8, "centre_eV": -2.99, "lower_mark_eV": -5.3, "upper_mark_eV": -0.9}, "Br 4p": {"electrons_per_atom": 5.3, "centre_eV": -2.67, "lower_mark_eV": -5.1, "upper_mark_eV": -0.7}}, "shares_within_0.3_eV_of_the_valence_band_top_percent": {"Br 4p": 68, "Tc 4d": 29, "the rest": 2}, "shares_within_0.3_eV_of_the_conduction_band_bottom_percent": {"Tc 4d": 79, "Br 4p": 18, "the rest": 2}, "shares_of_the_highest_filled_state_percent": {"Br 4p": 68, "Tc 4d": 31, "the rest": 1}, "shares_of_the_lowest_empty_state_percent": {"Tc 4d": 73, "Br 4p": 22, "the rest": 5}}, "ground_state": {"method": "r²SCAN+rVV10", "program": "our DFT code", "energy_above_hull_meV_per_atom": 0, "magnetic_order": "none"}, "run_times": {"this_property": ["Our DFT code, r²SCAN+rVV10 single point with density of states (38 atoms, 3×3×3 k-mesh, 6×6×6 k-mesh for the density of states): 5.3 min on 16 vCPUs (AMD EPYC)."]}}